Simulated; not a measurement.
{"formula": "Mn3FeSi4", "space_group": "R3", "property": "orbital make-up of the electronic states", "method": {"name": "r²SCAN, with Löwdin's projections of the states", "program": "our DFT code", "known_error": "In our tests on 61 crystals, our DFT code and VASP agreed within 0.05 eV on a centre and 1 point on a share nine times in ten, but another choice of orbitals often changes a share by 10 to 60% of itself, and typically moves a centre by 0.1 eV, or by 0.3 for an early metal's d and 0.7 for a metal's p."}, "notes": ["Our DFT code projects the states on free atoms' orbitals, made orthogonal by Löwdin's method, and our own script averages over energy, so counts and shares are approximate.", "A shell's centre is the mean energy of the middle 80% of its filled states, over all its element's atoms, and its marks are the means around their 10% and 90% points. Its count includes its share of the bonds, so a formally empty shell has one too.", "Energies are from the Fermi level, and states are counted down to −12 eV, or −17 for Si 3p. A shell may have gaps between its marks, so its centre is a mean and needn't be a level. Weight in a distant band can pull a mark far out, and the centre too.", "Densities of states are of both spins, and are converged to about 5%, except beside narrow peaks and in dips. Those at the Fermi level are averaged over about 0.1 eV, so beside a steep edge they take in its tail.", "The rest of the states lies in shells that aren't named, such as most elements' outer s, or in no orbital, as between the atoms. Most metals' empty p shells aren't projected on, so their neighbours' counts and shares take in part of that weight.", "The remaining notes are on the crystal's structure and ground state.", "r²SCAN puts the magnetic metals Cr, Fe and Co too low in energy beside many of their compounds, so one that has been made can seem unstable, most of all where that element is among its competing phases.", "r²SCAN can give a metal moments that are too large, or that the real one lacks, and can choose the wrong order."], "structure": {"cell": {"a": 6.421, "c": 7.794}, "sites": [["Mn", "9b", 0.0199, 0.7624, 0], ["Fe", "3a", 0, 0, 0.5158], ["Si", "3a", 0, 0, 0.2274], ["Si", "9b", 0.106, 0.3984, 0.4295]], "relaxed_in": "r²SCAN", "starting_structure": "a calculated one from the Open Quantum Materials Database"}, "values": {"filled_shells": {"Mn 3d": {"electrons_per_atom": 6.0, "centre_eV": -2.49, "lower_mark_eV": -5.2, "upper_mark_eV": -0.8}, "Fe 3d": {"electrons_per_atom": 7.0, "centre_eV": -2.48, "lower_mark_eV": -4.9, "upper_mark_eV": -0.8}, "Si 3p": {"electrons_per_atom": 2.9, "centre_eV": -4.88, "lower_mark_eV": -9.5, "upper_mark_eV": -1.7}}, "states_at_the_fermi_level_per_eV_per_atom": 0.29, "mean_states_per_eV_per_atom_in_ranges_from_the_fermi_level": {"−1.5 to 0 eV": 0.63, "−0.3 to 0 eV": 0.32, "0 to 0.3 eV": 0.41, "0 to 1.5 eV": 0.57}, "shares_at_the_fermi_level_percent": {"Mn 3d": 62, "Fe 3d": 22, "Si 3p": 9, "the rest": 6}, "states_at_the_fermi_level_per_eV_per_atom_of_its_element": {"Mn 3d": 0.49, "Fe 3d": 0.53, "Si 3p": 0.054}}, "ground_state": {"method": "r²SCAN", "program": "our DFT code", "energy_above_hull_meV_per_atom": 21, "magnetic_order": "ferromagnetic"}, "notes_on_the_results": {"notes": ["Within 1.5 eV of the Fermi level the density of states, per eV and atom and averaged over about 0.1 eV, is highest (1.01) at −1.45 eV. Within 1.5 eV of the Fermi level it is lowest (0.29) at the Fermi level."]}, "run_times": {"this_property": ["Our DFT code, r²SCAN single point with density of states (8 atoms, 8×8×8 k-mesh, 15×15×15 k-mesh for the density of states, spin-polarised): 60 s on 16 vCPUs (AMD EPYC)."]}}